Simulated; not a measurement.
{"title": "Diffusion of K through Ti₂AlN, by Al vacancies", "series": ["Guests in Ti₂AlN, on the Al site", "K in conducting nitrides, on a metal's site"], "method": "Plane-wave PAW DFT in our DFT code, in a neutral periodic cell of the ideal crystal, of fixed size, at 0 K, with no zero-point energy or spin–orbit coupling. The learned potential PET-OMat-S 1.0 proposed starting structures, and gives none of the values. r²SCAN relaxed them with quicker settings: a 2×2×2 k-mesh, a smearing of 0.2 eV, coarser grids, larger cores for a host's late metals, and plane waves that fade out around 390 eV. r²SCAN's energies are single points at those structures, on a 6×6×5 mesh (interpolated from a coarser one) with that cutoff at 510 eV and a search for lower electronic and magnetic states, and are extrapolated from a smearing of 0.1 eV to none. PBEsol, RPBE and optB86b-vdW gave single points on the coarse mesh, with spin only where r²SCAN has moments and with those structures stretched to each one's own lattice, and take r²SCAN's correction for the mesh.", "search": "The potential found 8 forms and tried 43 paths between them. r²SCAN then made 7 relaxations, screened the saddles that could matter by single points, and made 4 climbing-image elastic bands, from bent starts. No saddle's vibrations were calculated. The search allows one vacancy, within 5.9 Å of the guest, and at most one host atom on a wrong site, so it leaves out clusters of vacancies. This is diffusion through the perfect lattice, while in a real film grain boundaries are often much faster.", "definitions": "The migration barrier is the highest saddle of the lowest path found on which the guest can travel without end, over the defect's lowest form. The pair has to travel as a whole, so the vacancy must also get round the guest, or leave it and come back. A binding energy is positive where the two attract. The activation energies are the highest saddle over the lone guest on its site, with and without the cost of making the vacancy, and hold at low temperature while few guests are paired. But where a vacancy costs less than the binding energy, most guests on these sites are paired in equilibrium, so the one with equilibrium vacancies counts from the pair, and equals the migration barrier. Clusters aren't allowed for. A guest that prefers another sort of site has to pay that difference too. A removed host atom joins its own pure element (hexagonal close-packed Ti; face-centred cubic Al; N₂ gas), so energies for different sites aren't for one equilibrium. A relaxation volume is by how much the defect would swell the crystal at a fixed shape (which the bulk modulus also assumes), and directions are on the conventional cell's three axes.", "known_errors": "Against measurements, the main method's activation energies with equilibrium vacancies, taken at a pure element's chemical potential or midway between the two and not at these records' narrower limits, were 51% off on average (2.25 eV, and at worst 101% too high, for Mo in MoSi₂) for 10 cases in TiC, ZrC, NbC, NiAl, MoSi₂, TiSi₂, CoSi₂ and TiN, and 9 were too high. That misses our mark for the values. The other functionals erred alike. The cell's size and the search's limits explain a part. The rest, which wasn't tested, is probably that real samples are off stoichiometry, and diffuse by clusters of defects or along boundaries. So diffusion in a real film may be many decades faster. The barrier wasn't checked apart from the other terms. In tests, a final mesh 1.6 times as dense moved 9 barriers by 0.01 eV on average (0.4% of their size, and 0.03 eV at most), and 21 vacancies' formation energies by 0.03 eV on average (1.4% of their size, and 0.13 eV at most). Cells of twice the size moved 14 barriers by 0.09 eV on average (3.0% of their size, and 0.39 eV at most), and 12 vacancies' formation energies by 0.07 eV on average (2.3% of their size, and 0.29 eV at most). VASP in our DFT code's place moved 7 barriers by 0.01 eV on average (0.3% of their size, and 0.02 eV at most), and 4 vacancies' formation energies by 0.01 eV on average (0.3% of their size, and 0.02 eV at most). The search can miss a lower path or form. Of 53 routes that a test searched again, twice as hard and with other potentials, 4 ended with a saddle or a resting form over 0.1 eV lower, and 2 with one that much higher, by up to 23% of the barrier. Binding energies are less sure in proportion. The denser mesh moved 7 of them by 0.03 eV on average (9% of their size, and 0.06 eV at most), and the larger cells moved 10 by 0.04 eV (10%, and 0.14 eV at most).", "host": {"name": "Ti₂AlN", "structure": "layered MAX phase", "space_group": "P6_3/mmc (194)", "r²SCAN lattice constants, Å": [2.977, 2.977, 13.621], "r²SCAN bulk modulus, GPa": 167, "supercell": "128 sites, at least 11.91 Å from their images", "formation energy, eV per atom": {"r²SCAN": -1.3, "PBEsol": -1.29, "RPBE": -1.07, "optB86b-vdW": -1.28}, "r²SCAN mean Bader charges, e": {"Ti": 1.36, "Al": -0.84, "N": -1.88}}, "values": {"migration barrier, eV": {"r²SCAN": 1.24, "PBEsol": 1.09, "RPBE": 1.01, "optB86b-vdW": 1.02}, "vacancy's formation energy, eV": {"against pure Al": {"r²SCAN": 3.28, "PBEsol": 3.17, "RPBE": 2.95, "optB86b-vdW": 3.13}}, "activation energy with equilibrium vacancies, eV": {"against pure Al": {"r²SCAN": 3.63, "PBEsol": 3.55, "RPBE": 3.28, "optB86b-vdW": 3.48}}, "binding energy of the lowest pair, eV": {"r²SCAN": 0.89, "PBEsol": 0.71, "RPBE": 0.68, "optB86b-vdW": 0.67}, "activation energy at a fixed concentration of vacancies, eV": {"r²SCAN": 0.35, "PBEsol": 0.38, "RPBE": 0.33, "optB86b-vdW": 0.35}, "r²SCAN binding energy of a pair 5.16 Å apart, partly with the quicker settings, eV": 0.01, "the path's highest hop that moves the guest": {"in which": "an atom of Al moves 2.78 Å and the guest moves 1.44 Å", "its top over the lowest pair, eV": {"r²SCAN": 1.24, "PBEsol": 1.09, "RPBE": 1.01, "optB86b-vdW": 1.02}}, "directions": "That barrier is for travel within the (0 0 1) plane or any equivalent. No way in all three dimensions was established. A vacancy that goes further than 5.9 Å from the guest wasn't tried, and might open more directions at that barrier.", "agreement": "r²SCAN, PBEsol, RPBE and optB86b-vdW put the migration barrier from 1.01 to 1.24 eV, a spread of 19% of r²SCAN's value."}, "rates": {"about": "Each is log₁₀ of a rate in s⁻¹, as ν exp(−E/kT) with that functional's energy. ν is 4.4 THz, the frequency in a sine-shaped well of the limiting hop's r²SCAN height, length and mass. That leaves out the entropy and the number of equivalent hops, which can add two or more decades, and an error of 0.1 eV is 0.75 decades at 400 °C.", "one pair's passages over the highest saddle": {"100 °C": {"r²SCAN": -4.1, "PBEsol": -2.1, "RPBE": -1.0, "optB86b-vdW": -1.2}, "400 °C": {"r²SCAN": 3.4, "PBEsol": 4.5, "RPBE": 5.1, "optB86b-vdW": 5.0}, "800 °C": {"r²SCAN": 6.8, "PBEsol": 7.5, "RPBE": 7.9, "optB86b-vdW": 7.8}}}, "the lowest form, in r²SCAN": {"form": "The guest lies off the sites, 1.49 Å from the nearest. Empty sites: Al (1.5 Å from the guest), Al (1.5 Å from the guest).", "guest's nearest atoms' distances, Å": {"Ti": [2.49, 2.49], "Al": [2.87, 2.98]}, "guest's Bader charge, e": 0.45, "guest's Bader volume, Å³": 16.2, "guest's moment, μB": 0.0, "relaxation volume, Å³": 11.0, "atoms around the guest (x y z from it, Å)": "Ti -0.58 0.36 -2.40; Ti -0.58 0.36 2.40; Al -2.48 1.46 0.00; Al 2.59 -1.47 0.00; Ti 0.96 -2.24 -2.28; Ti 0.96 -2.24 2.28; Ti 2.44 0.32 -2.27; Ti 2.44 0.32 2.27"}, "the highest saddle, in r²SCAN": {"on a hop in which": "an atom of Al moves 2.78 Å and the guest moves 1.44 Å", "guest's nearest atoms' distances, Å": {"Ti": [2.77, 2.77, 2.95, 2.95, 3.05, 3.05], "Al": [3.06, 3.09, 3.17, 3.19, 3.24, 3.32]}, "guest's Bader charge, e": 0.4, "guest's Bader volume, Å³": 15.5, "guest's moment, μB": 0.0, "relaxation volume, Å³": 13.4, "atoms around the guest (x y z from it, Å)": "Ti -1.35 -0.63 2.33; Ti -1.35 -0.63 -2.33; Ti 1.74 -0.64 2.30; Ti 1.74 -0.64 -2.30; Ti 0.21 2.00 -2.29; Ti 0.21 2.00 2.29; Al 1.82 -2.45 0.00; Al -3.05 0.48 0.00; Al -1.27 2.91 0.00; Al -2.41 -2.09 0.00; Al 3.23 0.22 0.00; Al 1.70 2.85 0.00"}, "path": {"about": "Energies here are r²SCAN's with the quicker settings, over form A, which is the lowest with the final ones. These hops can be repeated without end, and each round advances the guest by 2.98 Å along [1 0 0] on average.", "forms": {"A": {"energy, eV": 0.0, "form": "The guest lies off the sites, 1.49 Å from the nearest. Empty sites: Al (1.5 Å from the guest), Al (1.5 Å from the guest)."}, "B": {"energy, eV": 0.87, "form": "The guest is on a site of Al, 0.05 Å from its centre. Empty site: Al (5.1 Å from the guest)."}, "C": {"energy, eV": 0.88, "form": "The guest is on a site of Al, 0.11 Å from its centre. Empty site: Al (5.0 Å from the guest)."}}, "hops": [{"from": "A", "to": "B", "in which": "an atom of Al moves 2.78 Å and the guest moves 1.44 Å", "top, eV": 1.2}, {"from": "B", "to": "A", "in which": "an atom of Al moves 2.78 Å and the guest moves 1.44 Å", "top, eV": 1.2}, {"from": "A", "to": "C", "in which": "an atom of Al moves 2.72 Å and the guest moves 1.43 Å", "top, eV": 0.89}, {"from": "C", "to": "A", "in which": "an atom of Al moves 2.72 Å and the guest moves 1.43 Å", "top, eV": 0.89}]}, "run_times": ["r²SCAN relaxation of the perfect supercell, in our DFT code (128 atoms): 70 s on 16 vCPUs (AMD EPYC).", "r²SCAN single points at the full cutoff, on the fine mesh with a search for lower electronic states, and on the coarse mesh, in our DFT code, 2 runs (127 to 128 atoms): 373 to 1,413 s each on 32 vCPUs (AMD EPYC).", "single points in PBEsol, RPBE, optB86b-vdW, in our DFT code, 2 runs (127 to 128 atoms): 147 to 1,229 s each on 8 vCPUs (AMD EPYC).", "relaxations of a reference crystal or molecule in each functional, in our DFT code, 10 runs (1 to 8 atoms): 6 to 39 s each on 8 vCPUs (AMD EPYC, Intel Xeon).", "a search for forms and paths with the learned potential PET-OMat-S 1.0, which only proposes structures (127 atoms): 531 s on 8 vCPUs (AMD EPYC).", "a stretch of the search for the lowest path, which is many r²SCAN relaxations and elastic bands, in our DFT code (127 atoms): 110 s on one H100.", "r²SCAN single points at the full cutoff, on the fine mesh with a search for lower electronic states, and on the coarse mesh, in our DFT code, 3 runs (127 to 128 atoms): 51 to 140 s each on one H100.", "single points in PBEsol, RPBE, optB86b-vdW, in our DFT code, 2 runs (127 to 128 atoms): 19 to 32 s each on one H100.", "a search for single sites' forms with the learned potential PET-OMat-S 1.0, which only proposes structures, 2 runs (127 to 128 atoms): 55 to 326 s each on 4 vCPUs (AMD EPYC, Intel Xeon).", "r²SCAN relaxations of one site, in our DFT code, 2 runs (127 to 128 atoms): 137 to 142 s each on 8 vCPUs (AMD EPYC, AMD EPYC 9755)."]}